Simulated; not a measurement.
{"series": "one dangling bond's passivants (at H158, a dangling bond on N, backed by two Si and one Ga) in a stack of Si₃N₄ on the polar faces of Al₀.₂₅Ga₀.₇₅N, by the passivant", "what_changes": "the passivant", "about": "These values are gathered from the members' own records, and the series may have further members that aren't given here. A pair of members is compared in the methods that have both. The methods disagree on it if two put it in opposite orders, each by more than any stated margin, and it's otherwise too close to tell if one is within that margin. Signs are counted likewise. A percentage is null where the mean size is within the margin. Agreement between methods doesn't show that they're right.", "quantities": [{"quantity": "the binding energy against the free atoms or radicals, in eV, with the Fermi level at mid-gap in Al₀.₂₅Ga₀.₇₅N", "methods_and_checks": ["Plane-wave PAW DFT, with waves that fade out about a cutoff of 510 eV and end at 561, the one k-point (¼, ¼, ¼) and 0.01 eV of Gaussian smearing. The meta-GGA r²SCAN and the screened hybrid HSE06 each relaxed all the atoms, at a fixed lattice. The learned potential PET-MAD proposed the forms. Each defect is in its lowest held charge, and a group such as OH is whole unless a note says otherwise. A layer's band edges are calculated apart, in the same functional on a k-mesh, and lined up by the potential at its inner atoms. They are the bulk material's, and lack a thin layer's confinement, though a monolayer's are those of the lone sheet. A crystal's have r²SCAN's shift from spin–orbit coupling, which nothing else has, and a glass's lie in the tails of its bands. Against 10 measured activation energies of H₂'s reaction with dangling bonds and of the H's loss, with zero-point terms, HSE06 was 0.35 eV off on average (16% of their size). That missed our marks, but beat predicting no change between like cases. The others' mean misses were: HISS 0.36 eV (17%), r²SCAN 0.39 eV (18%). At the Si and Ge of a channel, its barriers counted from H₂ in the gas were on average 0.33 eV too low (21%), and its energies to free an H atom 0.48 eV too high (18%). Some of the measured barriers count from H₂ dissolved in the oxide, which could move that first error by 0.1 eV (6%) either way. Those are all in Si, SiGe, SiC or SiO₂, and no other material's, passivant's or step's energy was checked. r²SCAN's anharmonic X–H stretches were on average 2.6% from 12 measured ones, some of them on free surfaces. That failed our check, as it did no better between like cases than predicting no change. Against 10 measured levels of dangling bonds at Si and SiC under SiO₂, HSE06 was 0.58 eV off on average (28% of the gap). That failed our check, as it did no better between like cases than predicting no change. On Si its +1/0 levels were on average 0.31 eV too low (28%), and its 0/−1 levels 0.13 eV too high (12%). On SiC those of a C adatom over a second-layer C, which may not be the measured centre, were 2.01 eV too high (62%). On the hollow site, which was tried afterwards, its +1/0 level was 0.43 eV too low (13%), and its 0/−1 level 0.92 eV too high (28%). Against 46 measured levels of main-group defects in bulk crystals, placed in the middle of such stacks' channels, HSE06 gave a value for 43, and was 0.13 eV off on average (7% of the gap). That missed our marks, but beat predicting no change between like cases. Against 24 measured levels of transition metals placed likewise, HSE06 was 0.18 eV off on average (13% of the gap). That passed our check. Against 9 measured levels in insulators, which are less surely assigned, HSE06 gave a value for 7, and was 0.54 eV off on average (8% of the insulator's calculated gap), mostly too low. That missed our marks, but beat predicting no change between like cases. Against 36 measured valence offsets at insulators, HSE06 was 0.73 eV off on average (36% of their size), mostly too low. That missed our marks, but beat predicting no change between like cases. HSE06's isotropic hyperfine couplings were a median of 22% from 9 measured ones. That missed our marks, but beat predicting no change between like cases. For Si₃N₄ on the polar faces of Al₀.₂₅Ga₀.₇₅N, the HSE06 barrier for holes from Al₀.₂₅Ga₀.₇₅N into amorphous Si₃N₄, at its (0001) face, is 0.83 eV (19% of the latter layer's calculated gap) under one laboratory's measurement. For Si₃N₄ on the polar faces of Al₀.₂₅Ga₀.₇₅N, the HSE06 barrier for electrons from Al₀.₂₅Ga₀.₇₅N into amorphous Si₃N₄, at its (0001) face, is 0.70 eV (94%) over one laboratory's measurement. At the nitride's K centre (a dangling bond on Si with three N behind it), HSE06 had the neutral's spin on that Si, as measured, at 6 of 6 sites, and the measured negative U at 2 of 6 sites (with no value at 1). The mean of its two levels was 1.22 eV too low (27% of the gap). This is no independent check. "], "members": [{"member": "F", "note": "At mid-gap HSE06 has the charge −1 when bare, and −1 with the passivant. The stack was built round an H atom at this site, so a larger passivant may have less room than one that was there as the insulator grew. In HSE06's charge −1 the passivant has left the defect's own atoms, and bonds to Si214. In HSE06's charge −2 the passivant has left the defect's own atoms, and bonds to Si214. With the passivant: In HSE06's charge −1 and −2 every held start rebonded, so that the defect left the site at which it was made, or spread into the glass. A level to a charge that stayed includes that rearrangement, which needn't be undone when the carrier returns. With the passivant: In r²SCAN charge 0 lies 0.46 eV lower, by its relaxation alone, once the defect has moved to a site nearby, which isn't counted here. ", "HSE06": 1.78, "HISS": 1.96, "r²SCAN": 2.19}, {"member": "H", "note": "At mid-gap HSE06 has the charge −1 when bare, and 0 with the passivant. With the passivant: In HSE06's charge +2 and +1 one of the stack's own H atoms has left its bond (Ga137–H160), which makes another defect. Its energy and levels include that reaction. ", "HSE06": 3.74, "HISS": 3.75, "r²SCAN": 3.58}], "agreement": {"margin": 0.05, "all methods": {"on_each_member's_sign": {"agree": 2, "disagree": 0}, "on_each_pair's_order": {"agree": 1, "disagree": 0}}, "HISS against HSE06": {"on_each_member's_sign": {"agree": 2, "disagree": 0}, "on_each_pair's_order": {"agree": 1, "disagree": 0}, "mean_difference": 0.095, "mean_absolute_difference_as_percent_of_the_mean_size": 3.4, "mean_absolute_difference_in_changes_between_members_as_percent_of_their_mean_size": 8.7}, "r²SCAN against HSE06": {"on_each_member's_sign": {"agree": 2, "disagree": 0}, "on_each_pair's_order": {"agree": 1, "disagree": 0}, "mean_difference": 0.125, "mean_absolute_difference_as_percent_of_the_mean_size": 10.3, "mean_absolute_difference_in_changes_between_members_as_percent_of_their_mean_size": 29.1}}}, {"quantity": "the energy that passivation takes up, in eV, with atoms exchanged with their elements and the Fermi level at mid-gap in Al₀.₂₅Ga₀.₇₅N", "methods_and_checks": ["Plane-wave PAW DFT, with waves that fade out about a cutoff of 510 eV and end at 561, the one k-point (¼, ¼, ¼) and 0.01 eV of Gaussian smearing. The meta-GGA r²SCAN and the screened hybrid HSE06 each relaxed all the atoms, at a fixed lattice. The learned potential PET-MAD proposed the forms. Each defect is in its lowest held charge, and a group such as OH is whole unless a note says otherwise. A layer's band edges are calculated apart, in the same functional on a k-mesh, and lined up by the potential at its inner atoms. They are the bulk material's, and lack a thin layer's confinement, though a monolayer's are those of the lone sheet. A crystal's have r²SCAN's shift from spin–orbit coupling, which nothing else has, and a glass's lie in the tails of its bands. Against 10 measured activation energies of H₂'s reaction with dangling bonds and of the H's loss, with zero-point terms, HSE06 was 0.35 eV off on average (16% of their size). That missed our marks, but beat predicting no change between like cases. The others' mean misses were: HISS 0.36 eV (17%), r²SCAN 0.39 eV (18%). At the Si and Ge of a channel, its barriers counted from H₂ in the gas were on average 0.33 eV too low (21%), and its energies to free an H atom 0.48 eV too high (18%). Some of the measured barriers count from H₂ dissolved in the oxide, which could move that first error by 0.1 eV (6%) either way. Those are all in Si, SiGe, SiC or SiO₂, and no other material's, passivant's or step's energy was checked. r²SCAN's anharmonic X–H stretches were on average 2.6% from 12 measured ones, some of them on free surfaces. That failed our check, as it did no better between like cases than predicting no change. Against 10 measured levels of dangling bonds at Si and SiC under SiO₂, HSE06 was 0.58 eV off on average (28% of the gap). That failed our check, as it did no better between like cases than predicting no change. On Si its +1/0 levels were on average 0.31 eV too low (28%), and its 0/−1 levels 0.13 eV too high (12%). On SiC those of a C adatom over a second-layer C, which may not be the measured centre, were 2.01 eV too high (62%). On the hollow site, which was tried afterwards, its +1/0 level was 0.43 eV too low (13%), and its 0/−1 level 0.92 eV too high (28%). Against 46 measured levels of main-group defects in bulk crystals, placed in the middle of such stacks' channels, HSE06 gave a value for 43, and was 0.13 eV off on average (7% of the gap). That missed our marks, but beat predicting no change between like cases. Against 24 measured levels of transition metals placed likewise, HSE06 was 0.18 eV off on average (13% of the gap). That passed our check. Against 9 measured levels in insulators, which are less surely assigned, HSE06 gave a value for 7, and was 0.54 eV off on average (8% of the insulator's calculated gap), mostly too low. That missed our marks, but beat predicting no change between like cases. Against 36 measured valence offsets at insulators, HSE06 was 0.73 eV off on average (36% of their size), mostly too low. That missed our marks, but beat predicting no change between like cases. HSE06's isotropic hyperfine couplings were a median of 22% from 9 measured ones. That missed our marks, but beat predicting no change between like cases. For Si₃N₄ on the polar faces of Al₀.₂₅Ga₀.₇₅N, the HSE06 barrier for holes from Al₀.₂₅Ga₀.₇₅N into amorphous Si₃N₄, at its (0001) face, is 0.83 eV (19% of the latter layer's calculated gap) under one laboratory's measurement. For Si₃N₄ on the polar faces of Al₀.₂₅Ga₀.₇₅N, the HSE06 barrier for electrons from Al₀.₂₅Ga₀.₇₅N into amorphous Si₃N₄, at its (0001) face, is 0.70 eV (94%) over one laboratory's measurement. At the nitride's K centre (a dangling bond on Si with three N behind it), HSE06 had the neutral's spin on that Si, as measured, at 6 of 6 sites, and the measured negative U at 2 of 6 sites (with no value at 1). The mean of its two levels was 1.22 eV too low (27% of the gap). This is no independent check. "], "members": [{"member": "F", "note": "At mid-gap HSE06 has the charge −1 when bare, and −1 with the passivant. The stack was built round an H atom at this site, so a larger passivant may have less room than one that was there as the insulator grew. In HSE06's charge −1 the passivant has left the defect's own atoms, and bonds to Si214. In HSE06's charge −2 the passivant has left the defect's own atoms, and bonds to Si214. With the passivant: In HSE06's charge −1 and −2 every held start rebonded, so that the defect left the site at which it was made, or spread into the glass. A level to a charge that stayed includes that rearrangement, which needn't be undone when the carrier returns. With the passivant: In r²SCAN charge 0 lies 0.46 eV lower, by its relaxation alone, once the defect has moved to a site nearby, which isn't counted here. ", "HSE06": -1.01, "HISS": -1.31, "r²SCAN": -1.34}, {"member": "H", "note": "At mid-gap HSE06 has the charge −1 when bare, and 0 with the passivant. With the passivant: In HSE06's charge +2 and +1 one of the stack's own H atoms has left its bond (Ga137–H160), which makes another defect. Its energy and levels include that reaction. ", "HSE06": -1.47, "HISS": -1.49, "r²SCAN": -1.24}, {"member": "O in place of the N", "note": "At mid-gap HSE06 has the charge −1 when bare, and 0 with the passivant. With the passivant: In HSE06's charge −2 every held start rebonded, so that the defect left the site at which it was made, or spread into the glass. A level to a charge that stayed includes that rearrangement, which needn't be undone when the carrier returns. With the passivant: In HSE06's charge +1 and 0 one of the stack's own H atoms has left its bond (Ga137–H160), which makes another defect. Its energy and levels include that reaction. ", "HSE06": -3.17, "HISS": -3.28, "r²SCAN": -2.96}, {"member": "Se in place of the N", "note": "At mid-gap HSE06 has the charge −1 when bare, and 0 with the passivant. ", "HSE06": -0.36, "HISS": -0.44, "r²SCAN": -0.01}], "agreement": {"margin": 0.05, "all methods": {"on_each_member's_sign": {"agree": 3, "disagree": 0, "too_close_to_tell": 1}, "on_each_pair's_order": {"agree": 5, "disagree": 1}}, "HISS against HSE06": {"on_each_member's_sign": {"agree": 4, "disagree": 0}, "on_each_pair's_order": {"agree": 6, "disagree": 0}, "mean_difference": -0.128, "mean_absolute_difference_as_percent_of_the_mean_size": 8.5, "mean_absolute_difference_in_changes_between_members_as_percent_of_their_mean_size": 9.8}, "r²SCAN against HSE06": {"on_each_member's_sign": {"agree": 3, "disagree": 0, "too_close_to_tell": 1}, "on_each_pair's_order": {"agree": 5, "disagree": 1}, "mean_difference": 0.115, "mean_absolute_difference_as_percent_of_the_mean_size": 18.6, "mean_absolute_difference_in_changes_between_members_as_percent_of_their_mean_size": 23.2}}}, {"quantity": "the level 0/−1 with the passivant, in eV over the valence edge of Al₀.₂₅Ga₀.₇₅N", "methods_and_checks": ["Plane-wave PAW DFT, with waves that fade out about a cutoff of 510 eV and end at 561, the one k-point (¼, ¼, ¼) and 0.01 eV of Gaussian smearing. The meta-GGA r²SCAN and the screened hybrid HSE06 each relaxed all the atoms, at a fixed lattice. The learned potential PET-MAD proposed the forms. Each defect is in its lowest held charge, and a group such as OH is whole unless a note says otherwise. A layer's band edges are calculated apart, in the same functional on a k-mesh, and lined up by the potential at its inner atoms. They are the bulk material's, and lack a thin layer's confinement, though a monolayer's are those of the lone sheet. A crystal's have r²SCAN's shift from spin–orbit coupling, which nothing else has, and a glass's lie in the tails of its bands. Against 10 measured activation energies of H₂'s reaction with dangling bonds and of the H's loss, with zero-point terms, HSE06 was 0.35 eV off on average (16% of their size). That missed our marks, but beat predicting no change between like cases. The others' mean misses were: HISS 0.36 eV (17%), r²SCAN 0.39 eV (18%). At the Si and Ge of a channel, its barriers counted from H₂ in the gas were on average 0.33 eV too low (21%), and its energies to free an H atom 0.48 eV too high (18%). Some of the measured barriers count from H₂ dissolved in the oxide, which could move that first error by 0.1 eV (6%) either way. Those are all in Si, SiGe, SiC or SiO₂, and no other material's, passivant's or step's energy was checked. r²SCAN's anharmonic X–H stretches were on average 2.6% from 12 measured ones, some of them on free surfaces. That failed our check, as it did no better between like cases than predicting no change. Against 10 measured levels of dangling bonds at Si and SiC under SiO₂, HSE06 was 0.58 eV off on average (28% of the gap). That failed our check, as it did no better between like cases than predicting no change. On Si its +1/0 levels were on average 0.31 eV too low (28%), and its 0/−1 levels 0.13 eV too high (12%). On SiC those of a C adatom over a second-layer C, which may not be the measured centre, were 2.01 eV too high (62%). On the hollow site, which was tried afterwards, its +1/0 level was 0.43 eV too low (13%), and its 0/−1 level 0.92 eV too high (28%). Against 46 measured levels of main-group defects in bulk crystals, placed in the middle of such stacks' channels, HSE06 gave a value for 43, and was 0.13 eV off on average (7% of the gap). That missed our marks, but beat predicting no change between like cases. Against 24 measured levels of transition metals placed likewise, HSE06 was 0.18 eV off on average (13% of the gap). That passed our check. Against 9 measured levels in insulators, which are less surely assigned, HSE06 gave a value for 7, and was 0.54 eV off on average (8% of the insulator's calculated gap), mostly too low. That missed our marks, but beat predicting no change between like cases. Against 36 measured valence offsets at insulators, HSE06 was 0.73 eV off on average (36% of their size), mostly too low. That missed our marks, but beat predicting no change between like cases. HSE06's isotropic hyperfine couplings were a median of 22% from 9 measured ones. That missed our marks, but beat predicting no change between like cases. For Si₃N₄ on the polar faces of Al₀.₂₅Ga₀.₇₅N, the HSE06 barrier for holes from Al₀.₂₅Ga₀.₇₅N into amorphous Si₃N₄, at its (0001) face, is 0.83 eV (19% of the latter layer's calculated gap) under one laboratory's measurement. For Si₃N₄ on the polar faces of Al₀.₂₅Ga₀.₇₅N, the HSE06 barrier for electrons from Al₀.₂₅Ga₀.₇₅N into amorphous Si₃N₄, at its (0001) face, is 0.70 eV (94%) over one laboratory's measurement. At the nitride's K centre (a dangling bond on Si with three N behind it), HSE06 had the neutral's spin on that Si, as measured, at 6 of 6 sites, and the measured negative U at 2 of 6 sites (with no value at 1). The mean of its two levels was 1.22 eV too low (27% of the gap). This is no independent check. "], "members": [{"member": "F", "note": "The stack was built round an H atom at this site, so a larger passivant may have less room than one that was there as the insulator grew. In HSE06's charge −1 the passivant has left the defect's own atoms, and bonds to Si214. In HSE06's charge −2 the passivant has left the defect's own atoms, and bonds to Si214. With the passivant: In HSE06's charge −1 and −2 every held start rebonded, so that the defect left the site at which it was made, or spread into the glass. A level to a charge that stayed includes that rearrangement, which needn't be undone when the carrier returns. With the passivant: In r²SCAN charge 0 lies 0.46 eV lower, by its relaxation alone, once the defect has moved to a site nearby, which isn't counted here. ", "HSE06": 1.22, "HISS": 1.35, "TASK": 0.24, "r²SCAN": 0.44}, {"member": "O in place of the N", "note": "In HSE06 these two charges are never the lowest together. With the passivant: In HSE06's charge −2 every held start rebonded, so that the defect left the site at which it was made, or spread into the glass. A level to a charge that stayed includes that rearrangement, which needn't be undone when the carrier returns. With the passivant: In HSE06's charge +1 and 0 one of the stack's own H atoms has left its bond (Ga137–H160), which makes another defect. Its energy and levels include that reaction. ", "HSE06": 4.16, "HISS": 4.66, "TASK": 3.7, "r²SCAN": 3.5}], "agreement": {"margin": 0.05, "HISS against HSE06": {"on_each_member's_sign": {"agree": 2, "disagree": 0}, "on_each_pair's_order": {"agree": 1, "disagree": 0}, "mean_difference": 0.315, "mean_absolute_difference_as_percent_of_the_mean_size": 11.7, "mean_absolute_difference_in_changes_between_members_as_percent_of_their_mean_size": 12.6}, "TASK against HSE06": {"on_each_member's_sign": {"agree": 2, "disagree": 0}, "on_each_pair's_order": {"agree": 1, "disagree": 0}, "mean_difference": -0.72, "mean_absolute_difference_as_percent_of_the_mean_size": 26.8, "mean_absolute_difference_in_changes_between_members_as_percent_of_their_mean_size": 17.7}, "r²SCAN against HSE06": {"on_each_member's_sign": {"agree": 2, "disagree": 0}, "on_each_pair's_order": {"agree": 1, "disagree": 0}, "mean_difference": -0.72, "mean_absolute_difference_as_percent_of_the_mean_size": 26.8, "mean_absolute_difference_in_changes_between_members_as_percent_of_their_mean_size": 4.1}}}, {"quantity": "the level −1/−2 with the passivant, in eV over the valence edge of Al₀.₂₅Ga₀.₇₅N", "methods_and_checks": ["Plane-wave PAW DFT, with waves that fade out about a cutoff of 510 eV and end at 561, the one k-point (¼, ¼, ¼) and 0.01 eV of Gaussian smearing. The meta-GGA r²SCAN and the screened hybrid HSE06 each relaxed all the atoms, at a fixed lattice. The learned potential PET-MAD proposed the forms. Each defect is in its lowest held charge, and a group such as OH is whole unless a note says otherwise. A layer's band edges are calculated apart, in the same functional on a k-mesh, and lined up by the potential at its inner atoms. They are the bulk material's, and lack a thin layer's confinement, though a monolayer's are those of the lone sheet. A crystal's have r²SCAN's shift from spin–orbit coupling, which nothing else has, and a glass's lie in the tails of its bands. Against 10 measured activation energies of H₂'s reaction with dangling bonds and of the H's loss, with zero-point terms, HSE06 was 0.35 eV off on average (16% of their size). That missed our marks, but beat predicting no change between like cases. The others' mean misses were: HISS 0.36 eV (17%), r²SCAN 0.39 eV (18%). At the Si and Ge of a channel, its barriers counted from H₂ in the gas were on average 0.33 eV too low (21%), and its energies to free an H atom 0.48 eV too high (18%). Some of the measured barriers count from H₂ dissolved in the oxide, which could move that first error by 0.1 eV (6%) either way. Those are all in Si, SiGe, SiC or SiO₂, and no other material's, passivant's or step's energy was checked. r²SCAN's anharmonic X–H stretches were on average 2.6% from 12 measured ones, some of them on free surfaces. That failed our check, as it did no better between like cases than predicting no change. Against 10 measured levels of dangling bonds at Si and SiC under SiO₂, HSE06 was 0.58 eV off on average (28% of the gap). That failed our check, as it did no better between like cases than predicting no change. On Si its +1/0 levels were on average 0.31 eV too low (28%), and its 0/−1 levels 0.13 eV too high (12%). On SiC those of a C adatom over a second-layer C, which may not be the measured centre, were 2.01 eV too high (62%). On the hollow site, which was tried afterwards, its +1/0 level was 0.43 eV too low (13%), and its 0/−1 level 0.92 eV too high (28%). Against 46 measured levels of main-group defects in bulk crystals, placed in the middle of such stacks' channels, HSE06 gave a value for 43, and was 0.13 eV off on average (7% of the gap). That missed our marks, but beat predicting no change between like cases. Against 24 measured levels of transition metals placed likewise, HSE06 was 0.18 eV off on average (13% of the gap). That passed our check. Against 9 measured levels in insulators, which are less surely assigned, HSE06 gave a value for 7, and was 0.54 eV off on average (8% of the insulator's calculated gap), mostly too low. That missed our marks, but beat predicting no change between like cases. Against 36 measured valence offsets at insulators, HSE06 was 0.73 eV off on average (36% of their size), mostly too low. That missed our marks, but beat predicting no change between like cases. HSE06's isotropic hyperfine couplings were a median of 22% from 9 measured ones. That missed our marks, but beat predicting no change between like cases. For Si₃N₄ on the polar faces of Al₀.₂₅Ga₀.₇₅N, the HSE06 barrier for holes from Al₀.₂₅Ga₀.₇₅N into amorphous Si₃N₄, at its (0001) face, is 0.83 eV (19% of the latter layer's calculated gap) under one laboratory's measurement. For Si₃N₄ on the polar faces of Al₀.₂₅Ga₀.₇₅N, the HSE06 barrier for electrons from Al₀.₂₅Ga₀.₇₅N into amorphous Si₃N₄, at its (0001) face, is 0.70 eV (94%) over one laboratory's measurement. At the nitride's K centre (a dangling bond on Si with three N behind it), HSE06 had the neutral's spin on that Si, as measured, at 6 of 6 sites, and the measured negative U at 2 of 6 sites (with no value at 1). The mean of its two levels was 1.22 eV too low (27% of the gap). This is no independent check. "], "members": [{"member": "F", "note": "The stack was built round an H atom at this site, so a larger passivant may have less room than one that was there as the insulator grew. In HSE06's charge −1 the passivant has left the defect's own atoms, and bonds to Si214. In HSE06's charge −2 the passivant has left the defect's own atoms, and bonds to Si214. With the passivant: In HSE06's charge −1 and −2 every held start rebonded, so that the defect left the site at which it was made, or spread into the glass. A level to a charge that stayed includes that rearrangement, which needn't be undone when the carrier returns. With the passivant: In r²SCAN charge 0 lies 0.46 eV lower, by its relaxation alone, once the defect has moved to a site nearby, which isn't counted here. ", "HSE06": 2.71, "HISS": 3.31, "TASK": 2.31, "r²SCAN": 2.23}, {"member": "O in place of the N", "note": "In HSE06 these two charges are never the lowest together. With the passivant: In HSE06's charge −2 every held start rebonded, so that the defect left the site at which it was made, or spread into the glass. A level to a charge that stayed includes that rearrangement, which needn't be undone when the carrier returns. With the passivant: In HSE06's charge +1 and 0 one of the stack's own H atoms has left its bond (Ga137–H160), which makes another defect. Its energy and levels include that reaction. ", "HSE06": 3.51, "HISS": 4.07, "TASK": 3.3, "r²SCAN": 2.95}], "agreement": {"margin": 0.05, "HISS against HSE06": {"on_each_member's_sign": {"agree": 2, "disagree": 0}, "on_each_pair's_order": {"agree": 1, "disagree": 0}, "mean_difference": 0.58, "mean_absolute_difference_as_percent_of_the_mean_size": 18.6, "mean_absolute_difference_in_changes_between_members_as_percent_of_their_mean_size": 5.0}, "TASK against HSE06": {"on_each_member's_sign": {"agree": 2, "disagree": 0}, "on_each_pair's_order": {"agree": 1, "disagree": 0}, "mean_difference": -0.305, "mean_absolute_difference_as_percent_of_the_mean_size": 9.8, "mean_absolute_difference_in_changes_between_members_as_percent_of_their_mean_size": 23.7}, "r²SCAN against HSE06": {"on_each_member's_sign": {"agree": 2, "disagree": 0}, "on_each_pair's_order": {"agree": 1, "disagree": 0}, "mean_difference": -0.52, "mean_absolute_difference_as_percent_of_the_mean_size": 16.7, "mean_absolute_difference_in_changes_between_members_as_percent_of_their_mean_size": 10.0}}}]}